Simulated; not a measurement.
{"material": "amorphous Ga₈₃Zn₉Sn₈ oxide", "family": "amorphous oxide semiconductors", "design": {"base": "Ga", "second": "Zn", "second_percent": 9, "third": "Sn", "third_percent": 8, "fourth": null, "fourth_percent": 0}, "nominal_atomic_percent": {"Ga": 33.27, "O": 59.92, "Sn": 3.21, "Zn": 3.61}, "method": "One cell of this glass, which learned potentials quenched from the melt and DFT then relaxed. One cell's values scatter about the glass's. Springs kept the hot anions from pairing. So fast a quench leaves more disorder than a real glass has, and the composition may really crystallise or unmix. VASP then calculated the cells in r²SCAN+rVV10 at one k-point, without spin. A cell counts as relaxed if no force is over 0.15 eV/Å. A learned potential proposes how the ions follow a strain or a field, and directions in which it slides are pinned. That can leave one cell's modulus a fifth too high. The moduli are Voigt's averages, an upper bound. Neighbours are counted within 1.32 times the cation's usual distance to its three nearest anions, and their means are over the cations. The mean bond length averages each kind of bond's median. The formation energy is from the elements' crystals and molecules, whose runs had their own cutoff and k-meshes, with no correction. The electrons' responses are plain r²SCAN's. The spectrum is of independent electrons on a finer mesh, with the empty bands raised by HSE06's shift. Tauc's line is fitted where α is 30,000 to 200,000 per cm, and no gap is given where it ends well below the cells' lowest transitions. The index is at 633 nm, from ε∞ in a finite field, with that spectrum's dispersion.", "check_against_measurements": {"summary": "Against measurements on dense films and bulk glasses of oxides and oxynitrides, this method's mean error, and its root-mean-square error in a change, were: density 1% low and 5% (45 cases); Young's modulus 18% low and 21% (29 cases); index 1% high and 3% (34 cases); dielectric constant κ 3% low and 37% (76 cases); Tauc gap 13% low and 23% (31 cases, and 1 with no value). Over amorphous materials of all sorts, they were 1% high and 2% for 50 bond lengths, and 1% high and 13% for 53 coordination numbers. No formation energy or thermal conductivity was compared.", "properties": {"density": {"bar": "met", "least_change_taken_as_resolved": "12%"}, "Young's modulus": {"bar": "missed, with an error in a change of 21% (23% among films), against a bar of 11% and 64% for predicting no change", "least_change_taken_as_resolved": "26%"}, "refractive index": {"bar": "missed, with an error in a change of 4.1% among films, against a bar of 3.5% and 19% for predicting no change", "least_change_taken_as_resolved": "7%"}, "dielectric constant κ": {"bar": "missed, with an error in a change of 37% (45% among films), against a bar of 15% and 90% for predicting no change", "least_change_taken_as_resolved": "57%"}, "mean bond length": {"bar": "missed, with an error in a change of 2.7% among films, against a bar of 2% and 22% for predicting no change", "least_change_taken_as_resolved": "4%"}, "mean coordination number": {"bar": "missed, with an error in a change of 13% (15% among films), against a bar of 10% and 69% for predicting no change", "least_change_taken_as_resolved": "17%"}}}, "atoms_in_the_cell": {"Ga": 34, "O": 61, "Sn": 3, "Zn": 4}, "density_g_per_cm3": 5.264, "youngs_modulus_gpa": 114.478, "mean_coordination": 4.537, "mean_bond_length_angstrom": 1.903, "formation_energy_ev_per_atom": -1.931, "static_dielectric_constant": 11.235, "refractive_index": 1.905, "bulk_modulus_gpa": 102.715, "shear_modulus_gpa": 43.553, "electronic_dielectric_constant": 3.508, "hse06_gap_between_levels_at_gamma_ev": 3.07, "failures": [], "structure_from_the_learned_potential": {"cubic_cell_side_angstrom": 10.794, "positions_angstrom": {"Ga": [[5.354, 5.028, 2.953], [10.749, 1.004, 5.846], [5.879, 8.811, 6.291], [4.099, 9.816, 3.74], [8.232, 7.284, 5.37], [1.89, 7.89, 1.976], [6.824, 10.585, 2.15], [2.876, 5.941, 7.813], [4.252, 5.251, 10.687], [0.618, 3.039, 10.74], [0.597, 6.241, 10.18], [7.297, 6.227, 0.748], [3.262, 2.358, 10.688], [2.138, 5.01, 2.282], [4.955, 3.148, 7.956], [2.155, 0.816, 8.224], [6.371, 6.145, 8.575], [4.208, 10.04, 0.682], [8.768, 4.094, 9.862], [9.057, 5.237, 6.935], [3.191, 8.329, 9.481], [4.237, 0.758, 6.324], [0.568, 6.412, 4.49], [3.485, 3.928, 5.183], [2.665, 8.79, 6.163], [0.759, 10.285, 3.139], [0.203, 9.56, 9.594], [0.089, 7.622, 7.246], [6.545, 9.055, 9.633], [0.625, 3.648, 6.485], [8.714, 9.94, 7.315], [7.483, 3.146, 1.942], [8.367, 2.295, 7.593], [8.972, 5.543, 2.976]], "O": [[3.274, 7.788, 7.613], [1.946, 9.925, 9.206], [4.028, 5.336, 1.705], [2.629, 3.549, 3.606], [10.443, 9.411, 7.807], [9.046, 0.878, 6.663], [3.184, 6.308, 9.636], [0.266, 4.84, 3.006], [6.939, 0.52, 3.869], [7.792, 10.284, 8.835], [7.844, 5.286, 5.579], [10.461, 10.488, 4.614], [3.877, 1.571, 8.072], [6.403, 7.396, 5.277], [1.084, 1.247, 2.72], [5.849, 3.229, 2.813], [7.616, 4.278, 0.47], [8.283, 9.448, 2.472], [4.699, 9.369, 9.789], [8.087, 9.175, 5.809], [4.604, 5.245, 4.601], [4.363, 3.57, 9.844], [6.34, 7.934, 8.062], [9.168, 7.107, 7.032], [2.395, 9.436, 3.174], [0.02, 2.628, 4.957], [2.577, 10.594, 6.564], [7.615, 7.968, 10.777], [5.01, 5.166, 7.623], [6.932, 5.906, 2.563], [8.723, 3.701, 3.194], [1.485, 6.299, 0.964], [9.151, 6.412, 1.322], [4.703, 2.684, 5.899], [7.774, 1.419, 1.492], [9.702, 3.585, 7.383], [10.585, 4.552, 9.99], [1.698, 1.878, 9.773], [1.02, 6.469, 8.347], [10.111, 2.588, 1.091], [2.897, 8.658, 0.592], [4.207, 8.731, 5.191], [3.763, 1.032, 1.048], [0.996, 1.823, 7.125], [0.225, 8.827, 2.112], [2.07, 6.631, 3.421], [5.153, 9.66, 2.252], [9.832, 10.327, 0.028], [6.586, 10.476, 0.236], [6.712, 2.795, 7.899], [5.841, 6.12, 10.352], [2.472, 4.414, 6.726], [8.034, 5.297, 8.639], [1.102, 7.894, 5.729], [4.031, 0.803, 4.263], [5.722, 10.564, 6.636], [9.55, 6.946, 4.065], [0.062, 5.337, 5.923], [2.143, 3.55, 0.919], [10.537, 7.896, 10.258], [8.901, 2.239, 9.442]], "Sn": [[9.319, 8.446, 1.08], [8.237, 0.699, 10.482], [10.642, 2.883, 2.987]], "Zn": [[8.51, 10.29, 4.285], [2.983, 1.76, 2.836], [5.977, 5.576, 5.851], [5.771, 1.933, 4.291]]}}, "structure_relaxed_by_dft": {"cubic_cell_side_angstrom": 10.774, "positions_angstrom": {"Ga": [[5.344, 5.044, 2.96], [10.757, 0.978, 5.857], [5.882, 8.798, 6.274], [4.106, 9.801, 3.734], [8.207, 7.275, 5.334], [1.908, 7.867, 1.981], [6.815, 10.561, 2.151], [2.873, 5.93, 7.786], [4.229, 5.247, 10.676], [0.604, 3.018, 10.726], [0.614, 6.225, 10.153], [7.288, 6.214, 0.735], [3.259, 2.345, 10.668], [2.131, 4.993, 2.281], [4.941, 3.15, 7.952], [2.15, 0.801, 8.219], [6.351, 6.141, 8.559], [4.223, 10.017, 0.67], [8.755, 4.086, 9.833], [9.049, 5.247, 6.924], [3.182, 8.308, 9.461], [4.228, 0.766, 6.319], [0.564, 6.414, 4.481], [3.467, 3.914, 5.172], [2.656, 8.782, 6.137], [0.759, 10.251, 3.133], [0.205, 9.555, 9.58], [0.089, 7.629, 7.23], [6.539, 9.049, 9.6], [0.621, 3.638, 6.484], [8.695, 9.923, 7.287], [7.457, 3.143, 1.945], [8.356, 2.292, 7.571], [8.977, 5.523, 2.963]], "O": [[3.263, 7.776, 7.589], [1.955, 9.896, 9.187], [4.014, 5.342, 1.714], [2.603, 3.53, 3.599], [10.439, 9.426, 7.781], [9.025, 0.879, 6.626], [3.149, 6.291, 9.621], [0.249, 4.828, 2.999], [6.927, 0.525, 3.873], [7.79, 10.282, 8.817], [7.837, 5.266, 5.558], [10.452, 10.444, 4.62], [3.87, 1.566, 8.078], [6.376, 7.372, 5.237], [1.076, 1.235, 2.71], [5.821, 3.232, 2.819], [7.587, 4.264, 0.46], [8.281, 9.429, 2.467], [4.694, 9.354, 9.745], [8.039, 9.165, 5.786], [4.58, 5.246, 4.606], [4.353, 3.571, 9.825], [6.335, 7.926, 8.028], [9.14, 7.126, 7.011], [2.398, 9.407, 3.184], [0.034, 2.603, 4.957], [2.549, 10.591, 6.535], [7.609, 7.96, 10.745], [4.985, 5.165, 7.609], [6.935, 5.9, 2.563], [8.7, 3.678, 3.207], [1.482, 6.283, 0.972], [9.147, 6.387, 1.3], [4.7, 2.688, 5.904], [7.751, 1.414, 1.495], [9.685, 3.588, 7.386], [10.572, 4.539, 9.971], [1.684, 1.846, 9.774], [1.009, 6.445, 8.309], [10.07, 2.575, 1.101], [2.91, 8.635, 0.594], [4.215, 8.716, 5.188], [3.769, 1.027, 1.057], [0.983, 1.824, 7.152], [0.231, 8.792, 2.106], [2.082, 6.604, 3.429], [5.157, 9.626, 2.25], [9.813, 10.312, 0.038], [6.562, 10.459, 0.229], [6.702, 2.793, 7.917], [5.814, 6.129, 10.336], [2.459, 4.397, 6.717], [8.02, 5.307, 8.624], [1.091, 7.892, 5.699], [4.025, 0.811, 4.261], [5.717, 10.559, 6.636], [9.535, 6.951, 4.039], [0.051, 5.326, 5.904], [2.139, 3.539, 0.919], [10.525, 7.883, 10.227], [8.903, 2.227, 9.423]], "Sn": [[9.31, 8.42, 1.074], [8.223, 0.704, 10.47], [10.617, 2.867, 2.995]], "Zn": [[8.509, 10.295, 4.277], [2.977, 1.747, 2.825], [5.971, 5.558, 5.844], [5.764, 1.94, 4.296]]}}, "run_times": ["melt and quench on the learned potential PET-MAD-S 1.6 (with VASP's single points, to correct its pressure), 6 runs (102 to 103 atoms): 3,135 to 5,576 s each on 16 vCPUs (AMD EPYC, Intel Xeon).", "r²SCAN+rVV10 relaxation in VASP, 6 runs (102 to 103 atoms): 894 to 4,007 s each on 16 vCPUs (AMD EPYC, Intel Xeon).", "r²SCAN response to a field in VASP, 4 runs (102 to 103 atoms): 2,298 to 3,729 s each on 16 vCPUs (AMD EPYC).", "r²SCAN+rVV10 force constants in VASP, 4 runs (102 to 103 atoms): 1,231 to 4,932 s each on 16 vCPUs (AMD EPYC, Intel Xeon).", "r²SCAN+rVV10 elastic constants in VASP, 6 runs (102 to 103 atoms): 2,611 to 3,530 s each on 16 vCPUs (AMD EPYC, Intel Xeon).", "HSE06 levels in VASP, 4 runs (102 to 103 atoms): 391 to 473 s each on 16 vCPUs (AMD EPYC).", "r²SCAN optical spectrum in VASP, 4 runs (102 to 103 atoms): 1,314 to 2,443 s each on 16 vCPUs (AMD EPYC, Intel Xeon).", "r²SCAN response to a field in VASP (again, by damped steps, as the Born charges had missed their sum rule) (102 atoms): 3,240 s on 16 vCPUs (Intel Xeon)."]}